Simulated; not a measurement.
{"formula": "C6H4Cu2N4S2", "space_group": "P2_1/c", "property": "Seebeck coefficient against doping and temperature", "of": {"carriers": "electrons"}, "method": {"name": "Boltzmann equation at a constant relaxation time, on HSE06's bands with spin–orbit coupling, as our own script fitted them to its levels and r²SCAN's", "program": "The DFT code and BoltzTraP2 26.3.1", "known_error": "In our only tests with gaps over 1 eV in r²SCAN, on three oxides and TiCoSb, whose gaps reach 2.2 eV, it fell short of all 14 measured coefficients, typically by a third. Our checks add no k-points between the lines that a note describes, so a value can occasionally be off by several times what they show, above all where many bands cross near an edge, as in a supercell."}, "notes": ["Each mass is that of one parabolic band with as many electrons and the same conductivity or Seebeck coefficient.", "While one sign of carrier conducts, the coefficient depends on how the relaxation time changes with energy, and not on its length. The second set of values has scattering in proportion to the density of states, which in doped crystals missed measurements by more, nearly always falling short, and sometimes had the wrong sign.", "The highest power factor is sought among the dopings of 10¹⁷ to 10²¹ per cm³ that give the coefficient the carriers' own sign, and leave the Fermi level within 0.5 eV of the gap.", "Doping only moves the Fermi level in the static crystal's bands, which is crude at 10²¹ per cm³. Phonon drag and polarons are left out, and whether the crystal can be so doped or so heated isn't calculated.", "The remaining notes are on the crystal's structure and ground state.", "r²SCAN+rVV10 puts Cu's and Ag's filled d levels too high, so such a compound's gap is typically 0.6 to 1.1 eV too narrow, and can close."], "caution": "Some of these results are doubtful; see the notes after them.", "values": {"net_doping_per_cm3": [1e+18, 1e+19, 1e+20, 1e+21], "seebeck_coefficient_microvolt_per_K": {"300 K": [-722, -524, -326, -126], "600 K": [-757, -558, -359, -154], "900 K": [-767, -569, -370, -163]}, "seebeck_coefficient_with_scattering_by_density_of_states_microvolt_per_K": {"300 K": [-721, -523, -326, -135], "600 K": [-763, -564, -366, -161], "900 K": [-772, -573, -374, -167]}, "seebeck_coefficient_by_axis_microvolt_per_K": {"best conducting": {"300 K": [-729, -530, -332, -131], "600 K": [-761, -562, -363, -157], "900 K": [-770, -571, -372, -165]}, "second": {"300 K": [null, null, null, null], "600 K": [null, null, null, null], "900 K": [null, null, null, null]}, "third": {"300 K": [-678, -480, -281, -77], "600 K": [-727, -528, -330, -130], "900 K": [-754, -556, -357, -157]}}, "conductivity_over_relaxation_time_1e18_per_ohm_m_s": {"300 K": [0.0061, 0.061, 0.6, 5.5], "600 K": [0.0048, 0.048, 0.47, 4.3], "900 K": [0.0038, 0.038, 0.37, 3.4]}, "conductivity_over_relaxation_time_by_axis_1e18_per_ohm_m_s": {"best conducting": {"300 K": [0.016, 0.16, 1.6, 15], "600 K": [0.013, 0.13, 1.3, 12], "900 K": [0.01, 0.1, 1.0, 9.4]}, "second": {"300 K": [null, null, null, null], "600 K": [null, null, null, null], "900 K": [null, null, null, null]}, "third": {"300 K": [0.0011, 0.011, 0.1, 0.7], "600 K": [0.0006, 0.006, 0.059, 0.47], "900 K": [0.00043, 0.0043, 0.042, 0.36]}}, "undoped_seebeck_coefficient_microvolt_per_K": {"900 K": 756}, "undoped_seebeck_coefficient_with_scattering_by_density_of_states_microvolt_per_K": {"900 K": 976}, "undoped_seebeck_coefficient_by_axis_microvolt_per_K": {"best conducting": {"900 K": 638}, "second": {"900 K": 1208}, "third": {"900 K": null}}, "undoped_conductivity_over_relaxation_time_1e18_per_ohm_m_s": {"900 K": 3.5e-05}, "undoped_conductivity_over_relaxation_time_by_axis_1e18_per_ohm_m_s": {"best conducting": {"900 K": 7.9e-05}, "second": {"900 K": 2.2e-05}, "third": {"900 K": null}}, "undoped_carriers_of_each_sign_per_cm3": {"900 K": 1900000000000000.0}, "fermi_level_above_the_conduction_band_bottom_eV": {"300 K": [-0.17, -0.11, -0.04, 0.03], "600 K": [-0.37, -0.25, -0.13, 0.0], "900 K": [-0.59, -0.41, -0.23, -0.04]}, "conductivity_mass_in_electron_masses": {"300 K": [4.6, 4.6, 4.7, 5.1], "600 K": [5.9, 5.9, 5.9, 6.5], "900 K": [7.4, 7.4, 7.5, 8.3]}, "seebeck_mass_in_electron_masses": {"300 K": [5.9, 5.9, 5.8, 4.8], "600 K": [3.8, 3.8, 3.8, 3.2], "900 K": [2.8, 2.8, 2.7, 2.3]}, "highest_power_factor_over_relaxation_time_1e10_W_per_m_K2_s": {"300 K": 10, "600 K": 11, "900 K": 9.5}, "doping_at_that_power_factor_per_cm3": {"300 K": 5e+20, "600 K": 7e+20, "900 K": 7e+20}, "seebeck_coefficient_at_that_power_factor_microvolt_per_K": {"300 K": -186, "600 K": -193, "900 K": -199}, "gap_of_these_bands_eV": 2.05}, "structure": {"cell": {"a": 5.729, "b": 13.639, "c": 6.394, "beta": 113.13}, "sites": [["Cu", "4e", 0.1814, 0.1785, 0.1295], ["C", "4e", 0.2498, 0.5034, 0.8814], ["C", "4e", 0.3729, 0.5753, 0.0383], ["C", "4e", 0.3979, 0.6705, 0.5586], ["N", "4e", 0.1757, 0.6681, 0.4734], ["N", "4e", 0.3751, 0.0725, 0.3419], ["H", "4e", 0.0464, 0.5064, 0.7845], ["H", "4e", 0.2692, 0.6365, 0.0685], ["S", "4e", 0.29, 0.1734, 0.8188]], "relaxed_in": "r²SCAN+rVV10", "starting_structure": "a measured one from the Crystallography Open Database"}, "ground_state": {"method": "r²SCAN+rVV10", "program": "dft", "energy_above_hull_meV_per_atom": 268, "magnetic_order": "none"}, "notes_on_the_results": {"notes": ["The bands are r²SCAN's, corrected by a fit to HSE06's own levels at 36 k-points. Near the edges the fit misses a point that is left out of it by about 4 meV, on average.", "The bands have a gap of 2.05 eV, against a gap of 1.04 eV in r²SCAN with spin–orbit coupling.", "The sums count the calculated bands' states within 1.2 eV of the band edges, with BoltzTraP2's limit on the Fermi function's argument (fd._FD_XMAX) set to 60. For the second set, our script finds the mean squared velocity at each energy in bins of 0.005 meV, on up to eight randomly shifted k-meshes.", "BoltzTraP2 interpolated the bands from 495 k-points that symmetry leaves distinct, and misses further points near the edges by about 1 meV. The crystal's lattice planes lie up to 13.6 Å apart, so each k-point near a band edge was put on a line of 16 across the zone, at right angles to those planes. As a check, the sums were repeated with lines of half as many, and with a Fourier series that is smoother from one line to the next, each time with other random shifts. That changes the given tables of Seebeck coefficients and conductivities by 5% or less, with a coefficient's size taken as at least 86 μV/K and at most 500. Any that it changes by over 5%, or doesn't give, is null, as is an axis's coefficient wherever its conductivity is. So is any mass or power factor that rests on one, or itself changes by over 10%, or whose best doping isn't settled.", "The undoped values hang on the gap, and the coefficient above all on the assumption that electrons and holes have the same relaxation time. At 900 K they hold only for a perfect crystal, since a real one's defects can outnumber so few carriers. At 300 and 600 K so few carriers cross the gap that they aren't given.", "The values without an axis are for grains of all orientations side by side. In so low a symmetry the axes are the conductivity's principal ones, which are found anew at each doping and temperature. It can conduct under 5% as well along the second and along the third as it does at best, so the coefficient there is of little use."]}, "run_times": {"this_property": ["r²SCAN single point (36 atoms, 24 k-points): 18 s on 4 vCPUs (AMD EPYC).", "r²SCAN single point (36 atoms, 96 k-points): 13 s on 16 vCPUs (AMD EPYC).", "r²SCAN single point with band energies, 3 runs (36 atoms, 24 k-points): from 8 s (bands at 14 k-points) to 21 s (bands at 94 k-points) on 16 vCPUs (AMD EPYC), summing to 40 s.", "r²SCAN+SOC single point with band energies, 5 runs (36 atoms, 24 k-points): from 29 s (bands at 6 k-points) to 96 s (bands at 38 k-points) on 16 vCPUs (Intel Xeon), summing to 5.1 min.", "Gaussian-process model of a hybrid's correction to the bands, 3 runs: 1 to 2 s each on 4 vCPUs (AMD EPYC), summing to 4 s.", "HSE06+SOC single point with band energies, 4 runs (36 atoms, 10 k-points, light settings): from 2.4 min to 3.4 min (both of those: bands at 6 k-points) on 32 vCPUs (Intel Xeon), summing to 11 min.", "r²SCAN+SOC single point with band energies, 5 runs (36 atoms, 24 k-points): from 58 s to 4.2 min (both of those: bands at 78 k-points) on 16 vCPUs (Intel Xeon), summing to 13 min.", "BoltzTraP2, band interpolation and Boltzmann transport, 3 runs (36 atoms, 12 bands): from 6 s (275 irreducible k-points) to 16 s (495 irreducible k-points) on 4 vCPUs (AMD EPYC), summing to 33 s.", "Together these used 11 vCPU-hours."]}}